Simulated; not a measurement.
{"material": "amorphous Al₅₇Si₂₆B₁₇ oxide", "family": "silicate glasses and oxynitrides", "design": {"base": "Al", "second": "B", "second_percent": 17, "third": "Si", "third_percent": 26, "fourth": null, "fourth_percent": 0, "nitrogen": 0}, "nominal_atomic_percent": {"Al": 21.67, "B": 6.46, "O": 61.98, "Si": 9.89}, "method": "One cell of this glass, which learned potentials quenched from the melt and DFT then relaxed. One cell's values scatter about the glass's. Springs kept the hot anions from pairing. So fast a quench leaves more disorder than a real glass has, and the composition may really crystallise or unmix. VASP then calculated the cells in r²SCAN+rVV10 at one k-point, without spin. A cell counts as relaxed if no force is over 0.15 eV/Å. A learned potential proposes how the ions follow a strain or a field, and directions in which it slides are pinned. That can leave one cell's modulus a fifth too high. The moduli are Voigt's averages, an upper bound. Neighbours are counted within 1.32 times the cation's usual distance to its three nearest anions, and their means are over the cations. The mean bond length averages each kind of bond's median. The formation energy is from the elements' crystals and molecules, whose runs had their own cutoff and k-meshes, with no correction. The electrons' responses are plain r²SCAN's. The spectrum is of independent electrons on a finer mesh, with the empty bands raised by HSE06's shift. Tauc's line is fitted where α is 30,000 to 200,000 per cm, and no gap is given where it ends well below the cells' lowest transitions. The index is at 633 nm, from ε∞ in a finite field, with that spectrum's dispersion.", "check_against_measurements": {"summary": "Against measurements on dense films and bulk glasses of oxides and oxynitrides, this method's mean error, and its root-mean-square error in a change, were: density 1% low and 5% (45 cases); Young's modulus 18% low and 21% (29 cases); index 1% high and 3% (34 cases); dielectric constant κ 3% low and 37% (76 cases); Tauc gap 13% low and 23% (31 cases, and 1 with no value). Over amorphous materials of all sorts, they were 1% high and 2% for 50 bond lengths, and 1% high and 13% for 53 coordination numbers. No formation energy or thermal conductivity was compared.", "properties": {"density": {"bar": "met", "least_change_taken_as_resolved": "12%"}, "Young's modulus": {"bar": "missed, with an error in a change of 21% (23% among films), against a bar of 11% and 64% for predicting no change", "least_change_taken_as_resolved": "26%"}, "refractive index": {"bar": "missed, with an error in a change of 4.1% among films, against a bar of 3.5% and 19% for predicting no change", "least_change_taken_as_resolved": "7%"}, "dielectric constant κ": {"bar": "missed, with an error in a change of 37% (45% among films), against a bar of 15% and 90% for predicting no change", "least_change_taken_as_resolved": "57%"}, "Tauc gap": {"bar": "missed, with an error in a change of 23%, against a bar of 9% and 39% for predicting no change", "least_change_taken_as_resolved": "26%"}, "mean bond length": {"bar": "missed, with an error in a change of 2.7% among films, against a bar of 2% and 22% for predicting no change", "least_change_taken_as_resolved": "4%"}, "mean coordination number": {"bar": "missed, with an error in a change of 13% (15% among films), against a bar of 10% and 69% for predicting no change", "least_change_taken_as_resolved": "17%"}}}, "atoms_in_the_cell": {"Al": 21, "B": 7, "O": 60, "Si": 9}, "density_g_per_cm3": 2.607, "youngs_modulus_gpa": 99.083, "mean_coordination": 4.108, "mean_bond_length_angstrom": 1.708, "formation_energy_ev_per_atom": -2.977, "static_dielectric_constant": 5.644, "refractive_index": 1.569, "tauc_gap_ev": 6.166, "bulk_modulus_gpa": 71.241, "shear_modulus_gpa": 39.065, "electronic_dielectric_constant": 2.431, "hse06_gap_between_levels_at_gamma_ev": 5.46, "failures": [], "structure_from_the_learned_potential": {"cubic_cell_side_angstrom": 10.598, "positions_angstrom": {"Al": [[5.004, 8.203, 4.045], [3.441, 9.777, 2.273], [8.165, 4.697, 2.797], [3.472, 2.484, 5.884], [2.37, 4.484, 1.128], [9.516, 3.716, 7.556], [0.651, 9.245, 0.748], [1.046, 7.365, 8.08], [1.4, 10.335, 9.082], [7.865, 1.579, 2.682], [9.133, 6.974, 7.114], [10.07, 9.04, 5.634], [3.925, 8.716, 8.2], [10.215, 5.985, 0.626], [1.347, 0.826, 4.224], [10.349, 3.564, 1.612], [5.166, 5.382, 0.53], [9.459, 0.544, 0.061], [6.804, 9.106, 6.595], [6.656, 1.994, 6.871], [6.026, 7.043, 9.048]], "B": [[6.932, 1.838, 0.113], [5.726, 2.744, 4.388], [8.793, 6.807, 9.396], [9.456, 5.008, 5.188], [1.597, 2.424, 7.786], [3.187, 6.044, 9.211], [1.79, 7.313, 1.539]], "O": [[7.769, 6.914, 8.488], [0.632, 4.574, 0.326], [0.611, 7.434, 0.747], [9.839, 10.491, 6.672], [6.267, 3.142, 8.055], [4.844, 6.497, 3.927], [8.513, 2.328, 6.799], [6.566, 5.205, 2.266], [1.995, 8.735, 8.652], [8.325, 5.01, 4.488], [2.296, 6.185, 1.907], [1.82, 0.074, 0.212], [8.68, 6.639, 0.09], [10.029, 6.877, 8.755], [8.879, 1.083, 9.046], [8.384, 8.344, 6.349], [6.081, 5.217, 9.561], [4.108, 10.13, 9.219], [2.89, 2.741, 7.451], [2.599, 2.707, 0.713], [2.638, 3.563, 4.808], [0.39, 2.181, 4.52], [2.015, 0.671, 2.585], [7.211, 0.284, 7.088], [8.269, 0.129, 3.468], [5.796, 8.444, 7.917], [5.992, 9.026, 5.114], [9.602, 5.243, 2.047], [7.08, 3.188, 0.08], [6.266, 9.507, 0.103], [1.173, 9.818, 5.023], [3.418, 9.03, 6.563], [8.81, 3.029, 2.502], [9.814, 9.882, 1.592], [5.34, 2.141, 5.643], [0.063, 1.813, 0.908], [5.05, 8.659, 2.308], [7.837, 1.101, 0.901], [6.409, 2.124, 3.451], [4.27, 0.247, 1.2], [4.266, 4.651, 1.915], [2.166, 8.65, 1.723], [9.282, 5.254, 6.578], [5.891, 1.318, 10.045], [8.566, 4.246, 8.9], [10.427, 9.805, 9.832], [3.491, 9.253, 4.006], [9.674, 8.603, 3.953], [7.65, 8.425, 2.133], [0.138, 4.759, 4.803], [1.237, 3.723, 2.625], [2.026, 6.028, 8.562], [0.553, 3.287, 7.614], [1.339, 1.154, 8.204], [5.294, 4.021, 4.348], [5.833, 7.097, 0.375], [2.913, 0.865, 5.248], [4.166, 6.99, 8.834], [3.506, 5.264, 10.305], [0.189, 7.657, 6.556]], "Si": [[2.795, 9.807, 5.376], [5.047, 10.586, 10.422], [5.184, 5.14, 3.187], [6.279, 8.405, 1.275], [8.824, 9.357, 2.846], [1.728, 1.453, 1.095], [7.031, 3.937, 9.211], [8.816, 0.785, 7.466], [1.139, 3.608, 4.251]]}}, "structure_relaxed_by_dft": {"cubic_cell_side_angstrom": 10.571, "positions_angstrom": {"Al": [[4.988, 8.202, 4.038], [3.427, 9.762, 2.271], [8.14, 4.692, 2.764], [3.473, 2.487, 5.878], [2.378, 4.465, 1.123], [9.493, 3.709, 7.538], [0.651, 9.214, 0.739], [1.046, 7.326, 8.058], [1.389, 10.296, 9.051], [7.851, 1.574, 2.678], [9.108, 6.951, 7.097], [10.043, 9.009, 5.623], [3.91, 8.687, 8.186], [10.197, 5.97, 0.602], [1.331, 0.839, 4.222], [10.326, 3.554, 1.597], [5.174, 5.363, 0.553], [9.434, 0.541, 0.062], [6.788, 9.09, 6.584], [6.644, 1.986, 6.85], [6.003, 7.025, 9.024]], "B": [[6.924, 1.825, 0.109], [5.713, 2.731, 4.373], [8.762, 6.793, 9.378], [9.419, 5.002, 5.157], [1.604, 2.414, 7.772], [3.18, 6.014, 9.188], [1.79, 7.288, 1.542]], "O": [[7.742, 6.894, 8.461], [0.636, 4.555, 0.31], [0.63, 7.408, 0.71], [9.821, 10.463, 6.655], [6.26, 3.138, 8.029], [4.828, 6.493, 3.933], [8.495, 2.328, 6.773], [6.529, 5.195, 2.232], [1.99, 8.695, 8.638], [8.287, 5.004, 4.457], [2.278, 6.156, 1.925], [1.816, 0.063, 0.204], [8.652, 6.643, 0.101], [10.005, 6.845, 8.735], [8.856, 1.101, 9.031], [8.365, 8.326, 6.338], [6.066, 5.207, 9.543], [4.085, 10.105, 9.199], [2.904, 2.741, 7.452], [2.607, 2.694, 0.709], [2.633, 3.565, 4.803], [0.373, 2.192, 4.523], [2.001, 0.667, 2.584], [7.192, 0.282, 7.079], [8.285, 0.139, 3.479], [5.778, 8.429, 7.897], [5.994, 9.023, 5.092], [9.581, 5.238, 2.025], [7.072, 3.18, 0.085], [6.254, 9.49, 0.099], [1.159, 9.801, 5.015], [3.406, 8.999, 6.548], [8.788, 3.026, 2.483], [9.792, 9.844, 1.589], [5.325, 2.133, 5.634], [0.064, 1.803, 0.901], [5.023, 8.639, 2.298], [7.82, 1.083, 0.904], [6.388, 2.105, 3.433], [4.263, 0.263, 1.207], [4.236, 4.627, 1.927], [2.153, 8.629, 1.737], [9.248, 5.234, 6.554], [5.884, 1.315, 10.002], [8.557, 4.249, 8.888], [10.392, 9.777, 9.798], [3.483, 9.246, 4.001], [9.655, 8.556, 3.948], [7.623, 8.413, 2.145], [0.132, 4.773, 4.77], [1.237, 3.707, 2.612], [2.024, 5.985, 8.523], [0.552, 3.273, 7.606], [1.349, 1.131, 8.163], [5.299, 4.016, 4.347], [5.814, 7.083, 0.376], [2.898, 0.877, 5.243], [4.151, 6.973, 8.818], [3.504, 5.25, 10.293], [0.194, 7.63, 6.539]], "Si": [[2.781, 9.79, 5.371], [5.031, 10.568, 10.395], [5.155, 5.133, 3.19], [6.262, 8.388, 1.273], [8.812, 9.33, 2.848], [1.729, 1.443, 1.089], [7.018, 3.932, 9.19], [8.801, 0.787, 7.451], [1.133, 3.614, 4.238]]}}, "run_times": ["melt and quench on the learned potential PET-MAD-S 1.6 (with VASP's single points, to correct its pressure), 4 runs (97 to 100 atoms): 5,065 to 5,860 s each on 4 vCPUs (AMD EPYC).", "r²SCAN+rVV10 relaxation in VASP, 6 runs (97 to 100 atoms): 258 to 508 s each on 16 vCPUs (AMD EPYC, Intel Xeon).", "r²SCAN response to a field in VASP, 4 runs (97 to 100 atoms): 470 to 639 s each on 16 vCPUs (AMD EPYC, Intel Xeon).", "r²SCAN+rVV10 force constants in VASP, 4 runs (97 to 100 atoms): 321 to 713 s each on 16 vCPUs (AMD EPYC, Intel Xeon).", "r²SCAN+rVV10 elastic constants in VASP, 6 runs (97 to 100 atoms): 513 to 1,744 s each on 16 vCPUs (AMD EPYC, Intel Xeon).", "HSE06 levels in VASP, 4 runs (97 to 100 atoms): 80 to 131 s each on 16 vCPUs (Intel Xeon).", "r²SCAN optical spectrum in VASP, 4 runs (97 to 100 atoms): 368 to 590 s each on 16 vCPUs (AMD EPYC).", "melt and quench on the learned potential PET-MAD-S 1.6, 2 runs (100 atoms): 4,096 to 7,008 s each on 4 vCPUs (AMD EPYC)."]}